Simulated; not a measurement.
{"formula": "C7H7BF3KO", "space_group": "Pca2_1", "property": "orbital make-up of the electronic states", "method": {"name": "r²SCAN+rVV10, with Löwdin's projections of the states", "program": "our DFT code", "known_error": "In our tests on 61 crystals, our DFT code and VASP agreed within 0.05 eV on a centre and 1 point on a share nine times in ten, but another choice of orbitals often changes a share by 10 to 60% of itself, and typically moves a centre by 0.1 eV, or by 0.3 for an early metal's d and 0.7 for a metal's p."}, "notes": ["Our DFT code projects the states on free atoms' orbitals, made orthogonal by Löwdin's method, and our own script averages over energy, so counts and shares are approximate.", "A shell's centre is the mean energy of the middle 80% of its filled states, over all its element's atoms, and its marks are the means around their 10% and 90% points. Its count includes its share of the bonds, so a formally empty shell has one too.", "What a shell has below the lowest energy that is counted, as in the 2s bands of N, O and F, is left out, so its count can be short.", "Energies are from the valence-band top, and states are counted down to −12 eV, or −17 for K 3p. A shell may have gaps between its marks, so its centre is a mean and needn't be a level. Weight in a distant band can pull a mark far out, and the centre too.", "The shares of the highest filled and the lowest empty state are means over any states that are degenerate with them. Those within 0.3 eV can differ, since a flatter band nearby can outweigh that state.", "The rest of the states lies in shells that aren't named, such as most elements' outer s, or in no orbital, as between the atoms. Most metals' empty p shells aren't projected on, so their neighbours' counts and shares take in part of that weight.", "The remaining notes are on the crystal's structure and ground state.", "The gap in r²SCAN+rVV10 is typically 20 to 30% too narrow, by our tests."], "values": {"filled_shells": {"K 3p": {"electrons_per_atom": 6.0, "centre_eV": -12.19, "lower_mark_eV": -12.2, "upper_mark_eV": -12.1}, "H 1s": {"electrons_per_atom": 0.7, "centre_eV": -5.28, "lower_mark_eV": -9.1, "upper_mark_eV": -2.4}, "B 2p": {"electrons_per_atom": 1.0, "centre_eV": -6.25, "lower_mark_eV": -7.6, "upper_mark_eV": -2.0}, "C 2p": {"electrons_per_atom": 2.9, "centre_eV": -4.45, "lower_mark_eV": -8.8, "upper_mark_eV": -0.7}, "O 2p": {"electrons_per_atom": 4.2, "centre_eV": -4.39, "lower_mark_eV": -7.8, "upper_mark_eV": -0.9}, "F 2p": {"electrons_per_atom": 5.5, "centre_eV": -5.0, "lower_mark_eV": -7.6, "upper_mark_eV": -3.4}}, "shares_within_0.3_eV_of_the_valence_band_top_percent": {"C 2p": 69, "O 2p": 24, "H 1s": 3, "F 2p": 2, "B 2p": 1, "the rest": 1}, "shares_within_0.3_eV_of_the_conduction_band_bottom_percent": {"C 2p": 87, "H 1s": 1, "B 2p": 1, "O 2p": 1, "the rest": 10}, "shares_of_the_highest_filled_state_percent": {"C 2p": 67, "O 2p": 26, "H 1s": 3, "F 2p": 2, "B 2p": 1, "the rest": 1}, "shares_of_the_lowest_empty_state_percent": {"C 2p": 84, "H 1s": 2, "B 2p": 1, "the rest": 12}}, "structure": {"cell": {"a": 7.068, "b": 16.914, "c": 7.256}, "sites": [["K", "4a", 0.0637, 0.0798, -0.0183], ["H", "4a", 0.0676, 0.494, 0.503], ["H", "4a", 0.0959, 0.5935, 0.5781], ["H", "4a", 0.2233, 0.2411, 0.422], ["H", "4a", 0.2352, 0.3728, 0.5646], ["H", "4a", 0.2411, 0.6881, 0.4053], ["H", "4a", 0.2512, 0.8182, 0.264], ["H", "4a", 0.2544, 0.5528, 0.4115], ["B", "4a", 0.0133, 0.8884, 0.0029], ["C", "4a", 0.0005, 0.3511, 0.7455], ["C", "4a", 0.0121, 0.801, 0.0852], ["C", "4a", 0.1081, 0.5532, 0.4607], ["C", "4a", 0.1227, 0.2552, 0.5304], ["C", "4a", 0.1298, 0.3301, 0.6081], ["C", "4a", 0.1375, 0.7028, 0.3011], ["C", "4a", 0.1415, 0.7775, 0.22], ["O", "4a", 0.0192, 0.4251, 0.8171], ["F", "4a", 0.0806, 0.0561, 0.6237], ["F", "4a", 0.0872, 0.1068, 0.3333], ["F", "4a", 0.1956, 0.921, 0.974]], "relaxed_in": "r²SCAN+rVV10", "starting_structure": "a measured one from the Crystallography Open Database"}, "ground_state": {"method": "r²SCAN+rVV10", "program": "our DFT code", "energy_above_hull_meV_per_atom": 201, "magnetic_order": "none"}, "notes_on_the_results": {"notes": ["The highest energy at which K 3p holds most of the states is −12.10 eV, and the next band begins 1.90 eV above that."]}, "run_times": {"this_property": ["Our DFT code, r²SCAN+rVV10 single point with density of states (80 atoms, 48 k-points, 256-point k-mesh for the density of states): 6.3 min on 16 vCPUs (AMD EPYC)."]}}